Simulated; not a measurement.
{"formula": "Ca3YV4O12", "space_group": "Pm", "property": "band gap", "method": {"name": "HSE06, without phonons or spin–orbit coupling", "program": "dft", "known_error": "In our tests HSE06 left no gap in two magnets that are measured to have one of about 1 eV or more."}, "notes": ["Those differ slightly, which adds to the error of any difference between the runs, and can by itself fail a check.", "The calculation keeps the crystal's symmetry, so it could miss a gap that needs orbitals or charges to order, or atoms to pair.", "The remaining notes are on the crystal's structure and ground state.", "r²SCAN+U can choose the wrong magnetic order, or give one to a crystal that really has none.", "A U can give moments to a compound with one d electron that really has none, as it does the metal SrVO₃, and VO₂, whose ions really pair."], "caution": "The crystal's structure or ground state is in some doubt; see the notes after the results.", "values": {"band_gap_eV": 0.0, "sizes_of_the_largest_moments_within_atomic_spheres_μB": {"V": 1.02}}, "structure": {"cell": {"a": 5.288, "b": 7.635, "c": 5.374, "beta": 90.23}, "sites": [["Ca", "1a", 0, 0, 0], ["Ca", "1a", 0.485, 0, 0.497], ["Ca", "1b", 0.5034, 0.5, 0.5844], ["Y", "1b", 0.982, 0.5, 0.0937], ["V", "2c", 0.4904, 0.2476, 0.0382], ["V", "2c", 0.9955, 0.2477, 0.5413], ["O", "1a", 0.5699, 0, 0.0636], ["O", "1a", 0.9156, 0, 0.5639], ["O", "1b", 0.0715, 0.5, 0.5132], ["O", "1b", 0.4012, 0.5, 0.0203], ["O", "2c", 0.1939, 0.2146, 0.2545], ["O", "2c", 0.2948, 0.2109, 0.7566], ["O", "2c", 0.6998, 0.2949, 0.3189], ["O", "2c", 0.7973, 0.2959, 0.8299]], "relaxed_in": "r²SCAN+U (U = 1 eV on V)", "starting_structure": "a guess, made by putting other elements into another crystal's structure, and relaxing or resizing it with learned potentials"}, "ground_state": {"method": "r²SCAN+U", "program": "dft", "energy_above_hull_meV_per_atom": 1, "band_gap_eV": 0.0, "magnetic_order": "antiferromagnetic"}, "notes_on_the_results": {"notes": ["The remaining notes are on the crystal's structure and ground state.", "Against the structure on which the magnetic orders were first compared, the lowest one's relaxation strains the crystal by up to 1.4% and shifts atoms by up to 0.05 Å.", "The crystal comes out as a metal with its U, which suits insulators: a U favours moments, and an order of charges or orbitals that would open a gap can be missed."]}, "run_times": {"this_property": ["HSE06 single point with band energies, 2 runs (20 atoms, 64 k-points, bands at 2 k-points, spin-polarised): 12 to 18 min each on 16 vCPUs (AMD EPYC).", "PBEsol+U single point (20 atoms, 12 k-points, spin-polarised): 17 s on 4 vCPUs (AMD EPYC).", "PBEsol+U search for the lowest filling of the orbitals (20 atoms, 12 k-points, spin-polarised, light settings): 62 s on 4 vCPUs (AMD EPYC).", "PBEsol+U single point (20 atoms, 12 k-points, spin-polarised): 15 s on 4 vCPUs (AMD EPYC).", "Together these used 8.0 vCPU-hours."]}}